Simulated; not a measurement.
{"formula": "Pb2NbO2(SeO3)2Cl", "space_group": "P2_1", "property": "the gap and the moments in a hybrid functional", "method": {"name": "a hybrid functional, starting from the crystal as relaxed in r²SCAN", "program": "dft", "settings": {"hybrid": "PBE0"}, "run_in": "PBE0", "as_run": ["The DFT code calculated the crystal as relaxed in r²SCAN, with no atom moved, in PBE0, which has 25% exact exchange at every range, with the rest of exchange and correlation from PBE."], "in_general": "Bands and any moments are made self-consistent in the hybrid from the ground state's magnetic order, with atoms held and without spin–orbit coupling. The less a crystal screens, the more exact exchange it needs. In our tests against 125 nonmagnetic solids' measured gaps, HSE06 was mostly nearer where PBE0 gave under 5 eV, which averaged 0.5 too wide. PBE0 was nearer above. Beyond 6.5 eV both fell short. The DFT code gives the levels and the moments, and our own scripts find the band edges among them.", "caveats": ["Spin–orbit coupling, which is left out, may narrow this gap. In our tests on 186 insulators with lead, pooled over methods from PBE and r²SCAN to hybrids and G₀W₀, it took 0.3 eV off the gap in the median, and up to 1.4."]}, "notes": ["The DFT code calculated the crystal as relaxed in r²SCAN, with no atom moved, in PBE0, which has 25% exact exchange at every range, with the rest of exchange and correlation from PBE."], "structure": {"cell": {"a": 8.656, "b": 5.429, "c": 10.803, "beta": 112.31}, "sites": [["Pb", "2a", 0.1837, 0, 0.202], ["Pb", "2a", 0.3122, 0.4523, 0.5213], ["Nb", "2a", 0.342, 0.4465, 0.9302], ["Se", "2a", 0.1142, 0.9479, 0.7932], ["Se", "2a", 0.483, 0.4443, 0.2715], ["Cl", "2a", 0.1421, 0.9306, 0.4523], ["O", "2a", 0.0918, 0.3998, 0.2654], ["O", "2a", 0.1262, 0.2184, 0.8807], ["O", "2a", 0.1759, 0.7344, 0.923], ["O", "2a", 0.3185, 0.3815, 0.1267], ["O", "2a", 0.3289, 0.505, 0.7648], ["O", "2a", 0.421, 0.6967, 0.3339], ["O", "2a", 0.4383, 0.2198, 0.3672], ["O", "2a", 0.4695, 0.1415, 0.9637]], "relaxed_in": "r²SCAN", "starting_structure": "a measured one from the Crystallography Open Database"}, "values": {"band_gap_by_PBE0_in_eV": 4.33}, "notes_on_the_results": {"notes": ["Band gap (PBE0): 4.33 eV, indirect, from a point near k = (0, 0.38, 0.5) to Γ. The least direct gap is 4.50 eV, at the zone-boundary point k = (0, 0, 0.5). Spin–orbit coupling, which is left out, may narrow this gap. In our tests on 186 insulators with lead, pooled over methods from PBE and r²SCAN to hybrids and G₀W₀, it took 0.3 eV off the gap in the median, and up to 1.4. r²SCAN's own gap is 2.77 eV, and its least direct gap is 2.87 eV. Here k is in the reciprocal axes of the conventional cell."]}, "run_times": {"this_calculation": ["PBE0 single point with band energies (28 atoms, 30 k-points, bands at 7 k-points): 70 s on 32 vCPUs (AMD EPYC)."]}}